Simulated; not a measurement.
{"formula": "Zr2CoP2", "space_group": "P6_3/mmc", "property": "plasma frequency and Fermi velocity", "method": {"name": "r²SCAN", "program": "The DFT code and BoltzTraP2 26.3.1", "known_error": "In our tests on 28 metals, its plasma frequencies missed the measured ones by 13% in the median and were mostly too high, most of all in the magnets Fe and FeSn, at 1.7 and 2.6 times the measured."}, "notes": ["BoltzTraP2 interpolated the bands from 2038 irreducible k-points. The sums over the Fermi surface are at 300 K, without spin–orbit coupling. The plasma frequency is Drude's, unscreened. All electrons are taken to have one mean free path λ, which isn't calculated. Correlations that make electrons heavier are left out.", "These are the figures of the magnetic order that is given, and can change much with that order.", "The remaining notes are on the crystal's structure and ground state.", "r²SCAN puts the magnetic metals Cr, Fe and Co too low in energy beside many of their compounds, so one that has been made can seem unstable, most of all where that element is among its competing phases.", "A non-collinear magnetic order, of which none was calculated, may be lower.", "r²SCAN can give a metal moments that are too large, or that the real one lacks, and can choose the wrong order."], "structure": {"cell": {"a": 3.83, "c": 12.581}, "sites": [["Zr", "4f", "1/3", "2/3", 0.6135], ["Co", "2b", 0, 0, 0.25], ["P", "2a", 0, 0, 0], ["P", "2c", "1/3", "2/3", 0.25]], "relaxed_in": "r²SCAN", "starting_structure": "a guess, made by putting other elements into another crystal's structure, and relaxing or resizing it with learned potentials"}, "values": {"plasma_frequency_eV": 2.48, "rms_fermi_velocity_1e5_m_per_s": 3.99, "resistivity_times_mean_free_path_1e-16_ohm_m2": 33.6, "lowest_plasma_frequency_eV": 2.21, "highest_plasma_frequency_eV": 2.96, "resistivity_times_mean_free_path_along_best_axis_1e-16_ohm_m2": 22.3, "resistivity_times_mean_free_path_along_worst_axis_1e-16_ohm_m2": 44.9}, "ground_state": {"method": "r²SCAN", "program": "dft", "energy_above_hull_meV_per_atom": 24, "magnetic_order": "antiferromagnetic"}, "notes_on_the_results": {"notes": ["The plasma frequency is 2.21 eV in the ab plane and 2.96 along c, with a root mean square of 2.48. On their own k-mesh, these sums have 0.24 states per eV and atom at the Fermi level.", "The resistivity times λ is 44.9 × 10⁻¹⁶ Ω m² in the ab plane and 22.3 along c, with a harmonic mean of 33.6."]}, "run_times": {"this_property": ["r²SCAN single point with band energies, 14 runs (20 atoms, 384 k-points, spin-polarised): from 37 s (bands at 54 k-points) to 1.7 min (bands at 408 k-points) on 16 vCPUs (AMD EPYC), summing to 17 min.", "BoltzTraP2, band interpolation and Boltzmann transport, 5 runs (20 atoms, 14 bands): from 5 s (54 irreducible k-points) to 40 s (2,038 irreducible k-points) on 4 vCPUs (AMD EPYC), summing to 66 s.", "Together these used 4.6 vCPU-hours."]}}